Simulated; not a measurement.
{"formula": "TiPd5Cu2", "space_group": "Pbam", "property": "electric field gradients and quadrupole couplings", "method": {"name": "r²SCAN", "program": "our DFT code", "known_error": "In our tests on 74 crystals, 83 quadrupole couplings of various elements lay typically 10% from the measured ones, and within 25% four times in five, though small ones can be far off."}, "notes": ["The gradients are for atoms at rest. Vzz is the tensor's principal value of largest size. A coupling is the size of eQVzz/h, for the isotope's tabulated quadrupole moment Q (Stone, IAEA, INDC(NDS)-0833, 2021). A site's number counts its element's sites in the structure's order."], "caution": "Some of these results are doubtful; see the notes after them.", "values": {"sites": {"Ti": {"Vzz_1e21_V_per_m2": 2.39, "asymmetry": 0.75, "isotope": "49Ti", "quadrupole_coupling_size_MHz": 14.3, "highest_NQR_line_MHz": 2.87}, "Pd1": {"Vzz_1e21_V_per_m2": 11.3, "asymmetry": 0.05, "isotope": "105Pd", "quadrupole_coupling_size_MHz": 181, "highest_NQR_line_MHz": 54.3}, "Pd2": {"Vzz_1e21_V_per_m2": 7.78, "asymmetry": 0.0, "isotope": "105Pd", "quadrupole_coupling_size_MHz": 124, "highest_NQR_line_MHz": 37.2}, "Pd3": {"Vzz_1e21_V_per_m2": -6.01, "asymmetry": 0.24, "isotope": "105Pd", "quadrupole_coupling_size_MHz": 95.9, "highest_NQR_line_MHz": 28.4}, "Cu": {"Vzz_1e21_V_per_m2": -1.91, "asymmetry": 0.24, "Vzz_axis": "at 51° to its shortest bond (to Pd)", "isotope": "63Cu", "quadrupole_coupling_size_MHz": 10.1, "highest_NQR_line_MHz": 5.11}}}, "structure": {"cell": {"a": 5.395, "b": 10.651, "c": 3.932}, "sites": [["Ti", "2a", 0, 0, 0], ["Pd", "2c", 0, 0.5, 0], ["Pd", "4g", 0.0419, 0.2385, 0], ["Pd", "4h", 0.2208, 0.8846, 0.5], ["Cu", "4h", 0.2153, 0.6308, 0.5]], "relaxed_in": "r²SCAN", "starting_structure": "a calculated one from the Alexandria database"}, "ground_state": {"method": "r²SCAN", "program": "our DFT code", "energy_above_hull_meV_per_atom": 39, "magnetic_order": "none"}, "notes_on_the_results": {"notes": ["By Löwdin's projections, Cu's d orbitals hold 9.75 electrons, and dxy + dx²−y² − (dxz + dyz)/2 − dz² is −0.01, with z along the axis of Vzz. These counts move charge from anions to cations, so they compare only between sites with like neighbours, and to about 0.03 electron. A positive imbalance makes Vzz more positive, but uneven p orbitals, which aren't counted, often outweigh it.", "The gradient at Pd1, Pd2 and Pd3 is what is left of large parts that cancel. In our repeats of gradients over 0.3 × 10²¹ V/m² that passed our other checks, our DFT code's and VASP's sizes differed by over a quarter at 3 of 36 sites of Pd and 12 of 55 of Pt.", "At Ti, Pd1, Pd2 and Pd3, a coarser mesh of k-points may change the gradient by up to a quarter, or by 0.04 × 10²¹ V/m² where it is small."]}, "run_times": {"this_property": ["Our DFT code, r²SCAN single point with electric field gradients, 2 runs (16 atoms): 31 s (420 k-points) and 74 s (768 k-points) on 16 vCPUs (Intel Xeon).", "Our DFT code, r²SCAN single point (16 atoms, 420 k-points): 37 s on 16 vCPUs (Intel Xeon).", "Together these used 38 vCPU-minutes."]}}